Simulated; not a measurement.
{"material": "amorphous SiO₂/largely crystalline HfO₂ with an oxide layer of Li", "family": "dipole layers between amorphous silica and largely crystalline hafnia", "design": {"dopant": "Li", "codopant": null, "share": 50}, "added_cations_1e14_per_cm2": {"Li": 7.26}, "method": "Learned potentials made this structure. NEP89 quenched the two films, and PET-MAD relaxed them, and then, with every mass set to 25 u, melted the middle of the stack at 5000 K, held it at 3200 K for 4.5 ps, cooled it to 1400 K in 9 ps and then to 100 K, and relaxed it. r²SCAN at 500 eV (PAW, Γ point, dipole correction) then relaxed it for up to 12 steps, towards 0.12 eV/Å. Atoms tagged 0 stayed where the potentials put them, and those tagged 2 moved as one body. The undoped stacks' and crystalline oxides' values were calculated beforehand in the DFT code, with the same PAW files. A threshold shift is the vacuum step of a blank, which is the same stack with a layer of HfO₂, less this stack's.", "check_against_measurements": "This method missed its check: for six elements, differences between mean shifts were 0.32 V off, where 0.25 was allowed and predicting no change gives 0.44. That supports a large change's direction, and not its size. The other quantities are unchecked. No measured shift was compared for Li.", "limits": "There is no silicon channel, gate metal or fixed charge, and the layer was put at the interface by hand. The potentials have no explicit long-range electrostatics. PET-MAD's energies favour large dipoles more than r²SCAN's do, so it probably exaggerates differences between layers. The slab's free faces can set its gap. The melt's height is fixed by an assumed volume for each oxide, which the added thickness mostly repeats.", "note": "This is one small glass. Its step scatters from glass to glass by 0.6 to 1.2 V, depending on the layer, so only the mean of many is a prediction. A state's shares are as the DFT code divides it among the atoms, and another division would give other shares.", "zero_of_the_shifts": "The blank only adds HfO₂ to HfO₂, which should shift nothing, yet its vacuum step lies 0.26 ± 0.05 V from that of the stack with no layer, for an unknown cause. So the zero of these shifts is unsure by about that much, and those from the blank were mostly more negative than the measured ones.", "threshold_shift_of_all_cells_V": {"mean": -0.852, "standard_error": 0.079, "cells": 126, "mean_from_the_stack_with_no_layer": -0.586}, "r2SCAN": {"vacuum_step_hafnia_less_silica_eV": 0.714, "slab_gap_eV": 2.074, "highest_filled_state_shares": {"O": 0.95, "Si": 0.0, "Hf": 0.05, "Li": 0.0}, "lowest_empty_state_shares": {"O": 0.48, "Si": 0.51, "Hf": 0.0, "Li": 0.02}, "threshold_shift_V": -2.11, "largest_force_left_eV_per_angstrom": 0.059, "dopants": {"Li": {"effective_coordination_number": 3.16, "oxygen_bond_angstrom": 1.953, "share_of_its_oxygens_on_Si": 0.55, "share_of_its_oxygens_on_Hf": 0.77}}, "Si_O_Si_bridges": 37, "oxygens_on_one_Si": 21, "O_O_bonds": 0}, "structure_from_the_learned_potentials": {"cell_angstrom": [10.5, 10.5, 28.0], "elements": "O O Si O Si O O O O O Si Si O O O O O O O Si O O Si O O O O O Si O O O O Si O Si O Si O O Si O O O Si O O O Si O Si Si Si Si Si O O O O O O O O O Si Si Si Si O Si O Si O O O Hf O O O O O O O Hf Hf O O O O O Hf Hf O O O O O O Hf Hf O O Hf O Hf O O Hf Hf O Hf Hf O O Hf O Hf O O Hf O O O O O O Hf O Hf O O Hf O O O Hf O Hf Hf O O Hf Hf O O O O Li Li Li Li Li O Li Li Li", "tags": "111011001000011111000100110010101011101010011011010000000011000001111111212212121112222111212211112111111221122112221222212122221122111211222112111111111111", "positions_angstrom": [[3.929, 3.413, 17.723], [0.627, 4.517, 10.206], [1.239, 0.668, 9.476], [2.556, 7.418, 8.934], [3.906, 2.073, 16.736], [8.327, 9.98, 13.731], [2.048, 0.667, 8.107], [3.734, 3.728, 6.174], [1.343, 9.637, 10.008], [0.396, 8.59, 7.89], [4.088, 7.032, 8.584], [5.14, 9.681, 7.055], [4.251, 5.845, 7.496], [2.09, 2.59, 12.944], [7.83, 7.185, 14.922], [0.903, 3.475, 15.228], [0.425, 7.294, 10.35], [9.967, 6.232, 12.592], [7.866, 5.01, 7.784], [4.957, 4.532, 6.858], [5.914, 10.472, 8.256], [8.135, 0.016, 9.674], [1.022, 4.642, 8.747], [4.654, 8.32, 7.794], [8.933, 2.146, 11.082], [6.218, 8.793, 10.238], [7.579, 8.41, 8.085], [7.849, 2.363, 8.524], [2.274, 3.292, 14.415], [9.134, 9.117, 6.013], [3.465, 2.55, 15.245], [1.551, 3.405, 7.835], [6.705, 4.341, 10.131], [1.189, 8.236, 9.238], [8.304, 8.31, 11.79], [0.756, 7.001, 11.969], [4.048, 6.937, 14.037], [7.139, 3.821, 8.604], [4.64, 5.112, 12.012], [9.204, 5.132, 5.642], [3.5, 5.815, 13.003], [6.347, 9.361, 5.979], [3.873, 10.435, 6.382], [2.271, 6.409, 12.069], [6.733, 8.07, 11.579], [7.524, 7.031, 5.898], [6.856, 6.434, 11.416], [2.872, 4.731, 13.993], [2.306, 0.413, 6.524], [1.994, 1.498, 10.65], [7.704, 5.474, 6.236], [7.001, 9.549, 9.08], [0.225, 5.644, 6.029], [2.143, 3.384, 6.294], [7.676, 8.526, 6.46], [5.615, 3.677, 8.075], [6.231, 4.824, 5.829], [2.024, 1.841, 5.79], [4.85, 6.41, 9.838], [10.295, 1.264, 9.059], [0.423, 7.21, 5.573], [0.58, 5.734, 7.623], [1.295, 9.807, 5.858], [1.266, 4.502, 5.464], [0.193, 8.676, 6.298], [5.712, 5.455, 10.835], [7.239, 0.293, 14.625], [8.778, 1.515, 9.646], [7.853, 1.754, 15.002], [10.014, 9.151, 16.833], [2.922, 0.019, 12.964], [1.931, 1.144, 12.251], [9.233, 6.902, 20.701], [2.304, 5.941, 16.691], [7.484, 9.655, 22.474], [5.736, 8.366, 22.095], [3.774, 8.411, 17.831], [2.238, 4.382, 20.511], [2.718, 8.838, 15.081], [3.987, 1.972, 22.533], [5.351, 1.359, 16.792], [5.654, 8.414, 12.664], [7.477, 5.631, 18.798], [9.24, 3.124, 22.099], [0.485, 0.538, 21.0], [5.741, 4.374, 20.514], [0.489, 1.972, 22.528], [10.22, 8.736, 15.256], [0.946, 8.796, 17.521], [7.176, 3.229, 18.058], [9.234, 8.367, 22.093], [7.543, 6.828, 16.864], [3.981, 9.656, 22.469], [7.485, 7.215, 22.521], [4.044, 5.709, 18.949], [4.176, 0.212, 18.941], [6.553, 8.155, 18.1], [7.198, 0.321, 18.715], [7.485, 5.783, 20.994], [7.689, 1.46, 17.111], [7.138, 10.16, 16.15], [9.337, 2.664, 17.015], [5.582, 9.801, 17.617], [2.665, 1.063, 17.135], [2.417, 9.89, 18.449], [3.982, 7.217, 22.52], [3.985, 4.412, 22.466], [0.589, 1.61, 17.146], [1.219, 9.807, 14.213], [0.481, 9.658, 22.465], [3.984, 5.785, 20.994], [9.032, 8.027, 13.673], [5.578, 5.924, 16.77], [7.489, 1.97, 22.536], [3.986, 0.538, 21.007], [0.487, 4.413, 22.462], [2.229, 4.816, 18.338], [5.739, 9.625, 20.516], [2.236, 6.905, 20.697], [5.74, 3.12, 22.101], [2.238, 1.652, 20.712], [0.598, 8.368, 12.849], [5.735, 6.899, 20.704], [0.79, 0.59, 18.889], [2.233, 9.628, 20.511], [9.238, 4.377, 20.511], [2.238, 3.124, 22.097], [5.738, 1.649, 20.719], [4.489, 9.331, 13.932], [9.502, 0.166, 17.087], [9.236, 1.653, 20.715], [7.487, 0.536, 21.008], [0.433, 5.702, 18.902], [0.74, 0.832, 15.302], [0.486, 0.539, 12.606], [2.234, 8.369, 22.09], [0.869, 3.392, 18.113], [5.687, 4.536, 18.32], [0.484, 5.787, 20.989], [7.49, 4.411, 22.469], [9.229, 9.628, 20.514], [9.25, 4.283, 18.276], [3.811, 7.2, 16.125], [0.486, 7.217, 22.516], [5.147, 8.76, 15.746], [5.769, 0.326, 13.961], [9.13, 5.469, 16.75], [9.66, 2.5, 14.927], [10.437, 3.23, 11.387], [10.484, 7.4, 18.491], [5.075, 7.455, 18.961], [8.103, 9.102, 18.899], [9.026, 8.107, 17.555], [8.797, 6.451, 11.11], [0.478, 5.22, 15.842], [9.126, 0.579, 12.283]]}, "structure_after_r2SCAN": {"cell_angstrom": [10.5, 10.5, 28.0], "elements": "O O Si O Si O O O O O Si Si O O O O O O O Si O O Si O O O O O Si O O O O Si O Si O Si O O Si O O O Si O O O Si O Si Si Si Si Si O O O O O O O O O Si Si Si Si O Si O Si O O O Hf O O O O O O O Hf Hf O O O O O Hf Hf O O O O O O Hf Hf O O Hf O Hf O O Hf Hf O Hf Hf O O Hf O Hf O O Hf O O O O O O Hf O Hf O O Hf O O O Hf O Hf Hf O O Hf Hf O O O O Li Li Li Li Li O Li Li Li", "tags": "111011001000011111000100110010101011101010011011010000000011000001111111212212121112222111212211112111111221122112221222212122221122111211222112111111111111", "positions_angstrom": [[4.273, 3.703, 17.754], [0.603, 4.507, 10.199], [1.303, 0.698, 9.517], [2.556, 7.418, 8.934], [4.244, 2.385, 16.745], [8.51, 10.186, 13.706], [2.048, 0.667, 8.107], [3.734, 3.728, 6.174], [1.366, 9.651, 9.997], [0.396, 8.59, 7.89], [4.088, 7.032, 8.584], [5.14, 9.681, 7.055], [4.251, 5.845, 7.496], [2.532, 2.736, 12.93], [8.062, 7.418, 14.964], [1.21, 3.546, 15.249], [0.473, 7.323, 10.395], [10.205, 6.424, 12.733], [7.866, 5.01, 7.784], [4.957, 4.532, 6.858], [5.914, 10.472, 8.256], [8.178, 0.011, 9.589], [1.022, 4.642, 8.747], [4.654, 8.32, 7.794], [8.871, 2.159, 11.086], [6.281, 8.824, 10.283], [7.579, 8.41, 8.085], [7.849, 2.363, 8.524], [2.576, 3.468, 14.398], [9.134, 9.117, 6.013], [3.847, 2.919, 15.252], [1.551, 3.405, 7.835], [6.72, 4.376, 10.121], [1.189, 8.236, 9.238], [8.47, 8.379, 11.795], [0.927, 7.216, 12.025], [4.289, 7.083, 14.11], [7.139, 3.821, 8.604], [4.765, 5.283, 12.062], [9.204, 5.132, 5.642], [3.66, 6.047, 13.045], [6.347, 9.361, 5.979], [3.873, 10.435, 6.382], [2.482, 6.729, 12.09], [6.902, 8.134, 11.607], [7.524, 7.031, 5.898], [6.994, 6.508, 11.358], [2.878, 4.991, 13.951], [2.306, 0.413, 6.524], [2.164, 1.547, 10.602], [7.704, 5.474, 6.236], [7.001, 9.549, 9.08], [0.225, 5.644, 6.029], [2.143, 3.384, 6.294], [7.676, 8.526, 6.46], [5.615, 3.677, 8.075], [6.231, 4.824, 5.829], [2.024, 1.841, 5.79], [4.904, 6.447, 9.819], [10.348, 1.319, 9.155], [0.423, 7.21, 5.573], [0.58, 5.734, 7.623], [1.295, 9.807, 5.858], [1.266, 4.502, 5.464], [0.193, 8.676, 6.298], [5.805, 5.544, 10.84], [7.466, 0.542, 14.627], [8.784, 1.513, 9.651], [8.128, 1.994, 14.96], [10.324, 9.456, 16.815], [3.143, 0.146, 12.883], [2.186, 1.327, 12.236], [9.567, 7.22, 20.714], [2.628, 6.177, 16.696], [7.817, 9.972, 22.488], [6.07, 8.684, 22.108], [4.088, 8.709, 17.849], [2.571, 4.7, 20.524], [2.988, 9.048, 15.055], [4.321, 2.29, 22.547], [5.684, 1.665, 16.797], [5.908, 8.529, 12.746], [7.812, 5.928, 18.801], [9.573, 3.441, 22.112], [0.819, 0.856, 21.014], [6.075, 4.692, 20.528], [0.823, 2.29, 22.541], [10.459, 8.982, 15.24], [1.272, 9.13, 17.48], [7.506, 3.524, 18.077], [9.568, 8.684, 22.106], [7.876, 7.108, 16.928], [4.314, 9.974, 22.482], [7.818, 7.532, 22.535], [4.371, 6.018, 18.956], [4.492, 0.533, 18.942], [6.878, 8.454, 18.128], [7.524, 0.628, 18.708], [7.819, 6.101, 21.008], [7.988, 1.765, 17.101], [7.414, 10.433, 16.156], [9.645, 2.957, 16.994], [5.901, 10.094, 17.646], [2.998, 1.381, 17.112], [2.738, 10.212, 18.463], [4.316, 7.534, 22.534], [4.319, 4.729, 22.48], [0.904, 1.899, 17.106], [1.49, 9.988, 14.198], [0.814, 9.975, 22.479], [4.317, 6.103, 21.008], [9.225, 8.26, 13.707], [5.897, 6.212, 16.807], [7.823, 2.288, 22.549], [4.32, 0.856, 21.02], [0.821, 4.731, 22.476], [2.555, 5.092, 18.37], [6.073, 9.942, 20.53], [2.57, 7.222, 20.71], [6.073, 3.438, 22.115], [2.572, 1.97, 20.726], [0.742, 8.648, 12.771], [6.069, 7.216, 20.718], [1.121, 0.915, 18.879], [2.566, 9.946, 20.524], [9.571, 4.695, 20.525], [2.572, 3.442, 22.11], [6.072, 1.967, 20.733], [4.745, 9.528, 13.958], [9.803, 0.466, 17.068], [9.57, 1.97, 20.728], [7.82, 0.853, 21.021], [0.777, 5.995, 18.916], [1.096, 0.976, 15.329], [0.699, 0.875, 12.647], [2.568, 8.686, 22.104], [1.189, 3.69, 18.083], [6.016, 4.819, 18.365], [0.818, 6.105, 21.002], [7.824, 4.728, 22.483], [9.563, 9.945, 20.528], [9.596, 4.572, 18.28], [4.164, 7.416, 16.202], [0.819, 7.535, 22.53], [5.432, 9.011, 15.746], [5.988, 0.558, 13.969], [9.49, 5.759, 16.767], [9.902, 2.75, 14.93], [10.358, 3.224, 11.37], [10.878, 7.663, 18.38], [5.397, 7.76, 18.995], [8.462, 9.433, 18.909], [9.36, 8.404, 17.561], [9.026, 6.566, 11.206], [0.87, 5.408, 15.78], [9.326, 0.806, 12.38]]}, "run_times": ["melt and quench of 2 cells with the learned potential PET-MAD, 64 runs (156 atoms): 1,979 to 5,468 s each on 4 vCPUs (AMD EPYC, Intel Xeon).", "r²SCAN relaxation, 126 runs (156 atoms): 79 to 797 s each on 16 vCPUs (AMD EPYC, Intel Xeon).", "HSE06 single point, 4 runs (156 atoms): 360 to 636 s each on 16 vCPUs (AMD EPYC, Intel Xeon)."]}